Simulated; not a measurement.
{"formula": "SrMgF4", "space_group": "P2_1", "property": "relaxed structure and ground state", "method": {"name": "r²SCANh", "program": "dft", "in_general": "The crystal is relaxed with density functional theory in a plane-wave PAW code, using r²SCANh, a hybrid of r²SCAN with a tenth of exact exchange, with spin. DFT starts from a learned potential's guess (PET-MAD or PET-OMat) where that lies near the starting structure, and from the starting structure too where the guess goes far. A few collinear magnetic orders are tried wherever a moment survives, and the relaxation keeps the starting symmetry unless such an order lowers it. All this is at 0 K, for perfectly ordered crystals, without zero-point energy, spin–orbit coupling, a Hubbard U or long-range dispersion forces. Here r²SCAN relaxes each crystal first and searches its magnetic orders. r²SCANh then relaxes it again on a coarser k-mesh, and its energy is corrected to the usual mesh by the change that r²SCAN shows between the two. That leaves an error of about 2 meV per atom in an insulator, and up to 20 in a metal. Where both functionals give a crystal no moments and a gap of over 0.15 eV, and r²SCAN shows that the coarser mesh displaces its structure, that is corrected in the same way."}, "values": {"volume_Å3_per_atom": 13.11, "density_g_per_cm3": 3.97, "formation_energy_eV_per_atom": -4.058, "band_gap_eV": 8.81, "least_direct_gap_eV": 8.81, "magnetic_order": "none"}, "structure": {"cell": {"a": 7.448, "b": 16.846, "c": 7.787, "beta": 105.02}, "sites": [["Sr", "2a", 0.1587, 0, 0.1635], ["Sr", "2a", 0.1538, 0.67, 0.6607], ["Sr", "2a", 0.1689, 0.3348, 0.6655], ["Sr", "2a", 0.1829, 0.6797, 0.1682], ["Sr", "2a", 0.2158, 0.0184, 0.6831], ["Sr", "2a", 0.2318, 0.3537, 0.1827], ["Mg", "2a", 0.3261, 0.8595, 0.4563], ["Mg", "2a", 0.326, 0.857, 0.9558], ["Mg", "2a", 0.3315, 0.1934, 0.9598], ["Mg", "2a", 0.3382, 0.1925, 0.4556], ["Mg", "2a", 0.3377, 0.5243, 0.462], ["Mg", "2a", 0.3421, 0.5249, 0.9583], ["F", "2a", 0.0894, 0.9198, 0.8716], ["F", "2a", 0.0957, 0.5838, 0.3865], ["F", "2a", 0.0984, 0.9247, 0.4282], ["F", "2a", 0.1005, 0.2589, 0.927], ["F", "2a", 0.1126, 0.2596, 0.3749], ["F", "2a", 0.1115, 0.5887, 0.9131], ["F", "2a", 0.1601, 0.7655, 0.4273], ["F", "2a", 0.1709, 0.1001, 0.401], ["F", "2a", 0.1718, 0.4332, 0.9033], ["F", "2a", 0.177, 0.0987, 0.9384], ["F", "2a", 0.2122, 0.4254, 0.4453], ["F", "2a", 0.2085, 0.7561, 0.9101], ["F", "2a", 0.2766, 0.1905, 0.6926], ["F", "2a", 0.2775, 0.859, 0.1945], ["F", "2a", 0.3368, 0.546, 0.7098], ["F", "2a", 0.3496, 0.5074, 0.2119], ["F", "2a", 0.3815, 0.8704, 0.7191], ["F", "2a", 0.3833, 0.2069, 0.2191], ["F", "2a", 0.421, 0.9721, 0.4563], ["F", "2a", 0.4242, 0.9679, 0.0048], ["F", "2a", 0.4315, 0.3052, 0.9504], ["F", "2a", 0.4344, 0.6338, 0.4476], ["F", "2a", 0.4516, 0.298, 0.524], ["F", "2a", 0.4519, 0.6299, 0.0367]], "relaxed_in": "r²SCANh", "starting_structure": "a measured one from the Crystallography Open Database", "before_relaxation": {"space_group": "P2_1", "cell": {"a": 7.493, "b": 16.925, "c": 7.825, "beta": 105.04}, "sites": [["Sr", "2a", 0.1619, 0, 0.1651], ["Sr", "2a", 0.1635, 0.6701, 0.6649], ["Sr", "2a", 0.1692, 0.3342, 0.6655], ["Sr", "2a", 0.1836, 0.6773, 0.1689], ["Sr", "2a", 0.2084, 0.0159, 0.6802], ["Sr", "2a", 0.2217, 0.3509, 0.1805], ["Mg", "2a", 0.329, 0.8571, 0.4579], ["Mg", "2a", 0.3296, 0.8553, 0.9568], ["Mg", "2a", 0.3317, 0.1908, 0.9597], ["Mg", "2a", 0.3367, 0.1904, 0.4568], ["Mg", "2a", 0.3366, 0.5228, 0.4621], ["Mg", "2a", 0.3408, 0.523, 0.9577], ["F", "2a", 0.0934, 0.9186, 0.8749], ["F", "2a", 0.0952, 0.5835, 0.3906], ["F", "2a", 0.0993, 0.922, 0.4246], ["F", "2a", 0.1006, 0.2561, 0.9221], ["F", "2a", 0.1079, 0.2565, 0.3804], ["F", "2a", 0.1103, 0.5874, 0.9095], ["F", "2a", 0.1631, 0.7637, 0.4274], ["F", "2a", 0.1717, 0.0972, 0.4035], ["F", "2a", 0.1715, 0.4314, 0.9036], ["F", "2a", 0.1778, 0.0958, 0.9344], ["F", "2a", 0.2035, 0.4248, 0.4416], ["F", "2a", 0.2036, 0.7564, 0.9114], ["F", "2a", 0.2838, 0.1893, 0.6962], ["F", "2a", 0.2872, 0.8586, 0.1963], ["F", "2a", 0.3337, 0.5418, 0.7102], ["F", "2a", 0.3437, 0.5101, 0.2099], ["F", "2a", 0.3753, 0.867, 0.719], ["F", "2a", 0.3776, 0.2042, 0.2174], ["F", "2a", 0.4252, 0.97, 0.4613], ["F", "2a", 0.4286, 0.966, 0.0008], ["F", "2a", 0.4302, 0.3029, 0.9537], ["F", "2a", 0.4351, 0.6329, 0.4534], ["F", "2a", 0.4467, 0.297, 0.5192], ["F", "2a", 0.4481, 0.6293, 0.0251]]}}, "measured": ["Measured at 298 K: a = 7.493 Å, b = 16.925 Å, c = 7.825 Å and β = 105.04° (Ishizawa et al., Acta Crystallographica C, 2001; COD 2012071). The relaxed volume is 1.5% smaller. In the measured cell, the relaxed fractional coordinates put every atom within 0.09 Å of its measured place."], "notes_on_the_results": {"notes": ["Relaxed SrMgF₄: space group P2_1, 72 atoms in the primitive cell, 13.11 Å³ per atom, 3.97 g/cm³", "Neighbours: Sr1 and Sr3 have 9 F at 2.38 to 2.69 Å. Sr2 has 10 F (7 at 2.37 to 2.62 and 3 at 3.05 to 3.39 Å) and 2 Mg at 3.38 and 3.41 Å [2 more F at 3.66 to 3.75 Å]. Sr4 has 10 F (7 at 2.44 to 2.61 and 3 at 2.93 to 3.14 Å) [1 more F at 3.71 Å]. Sr5 has 10 F at 2.48 to 3.13 Å [2 more F at 3.41 to 3.46 Å]. Sr6 has 10 F at 2.41 to 2.89 Å. Mg1, Mg2, Mg3, Mg4, Mg5 and Mg6 have 6 F at 1.90 to 2.03 Å [MgF₆ octahedron, angles 77 to 102°]. F1, F2, F3, F4, F5, F6, F7, F8 and F9 have 1 Mg at 1.97 to 2.01 Å and 3 Sr at 2.44 to 2.64 Å. F10 has 1 Mg at 1.95 Å and 3 Sr (1 at 2.45, 1 at 2.48 and 1 at 2.93 Å). F11 and F12 have 1 Mg at 1.90 Å and 2 Sr at 2.37 to 2.44 Å. F13, F14 and F22 have 2 Mg at 1.94 to 2.01 Å (138 to 160° apart) and 2 Sr (1 at 2.52 to 2.59 and 1 at 2.93 to 3.10 Å). F15 and F24 have 2 Mg at 1.93 to 1.98 Å (141 to 159° apart) and 1 Sr at 2.47 to 2.61 Å. F16 has 2 Mg at 1.98 and 1.99 Å (163° apart) and 3 Sr (1 at 2.72, 1 at 3.13 and 1 at 3.14 Å). F17, F19, F20, F21 and F23 have 2 Mg at 1.93 to 2.03 Å (135 to 154° apart) and 2 Sr at 2.60 to 2.89 Å. F18 has 2 Mg at 1.97 Å (155° apart) and 2 Sr at 2.70 and 3.39 Å. The shortest Sr–Mg distance is 3.30 Å, Mg–Mg 3.67 Å and Sr–Sr 3.89 Å.", "Formation energy: −4.058 eV per atom, from fcc Sr (space group Fm-3m, ferromagnetic in the lowest state that our search found in r²SCANh, unlike the real metal; the moments lower it by about 15 meV per atom), hcp Mg (space group P6_3/mmc) and F₂ molecules.", "Magnetism: no moments.", "r²SCAN had relaxed the crystal to 13.21 Å³ per atom.", "Band gap (r²SCANh): 8.81 eV, direct, at Γ. On this structure r²SCAN's gap is 7.77 eV, and direct."]}, "run_times": {"this_calculation": ["The learned potential PET-MAD, first guess at the structure, which DFT may not use (72 atoms): 14 s on 4 vCPUs (Intel Xeon).", "r²SCAN single point, 3 runs (72 atoms): from 52 s (12 k-points, spin-polarised) to 2.4 min (48 k-points) on 16 vCPUs (Intel Xeon), summing to 5.0 min.", "r²SCAN single point (72 atoms, 6 k-points): 42 s on 4 vCPUs (Intel Xeon).", "r²SCAN relaxation (72 atoms, 12 k-points, 4 steps): 42 s on 16 vCPUs (Intel Xeon).", "r²SCANh relaxation (72 atoms, 6 k-points, 4 steps): 2.3 min on 32 vCPUs (Intel Xeon).", "r²SCAN single point with band energies, 2 runs (72 atoms, 12 k-points): 34 s (bands at 5 k-points) and 2.6 min (bands at 42 k-points) on 16 vCPUs (Intel Xeon).", "r²SCANh single point (72 atoms, 6 k-points): 64 s on 32 vCPUs (Intel Xeon).", "Together these used 4.2 vCPU-hours."]}}